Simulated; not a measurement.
{"material": "PbSn₀.₇₅Ti₀.₂₅O₃/SrHfO₃ on Ba₀.₅Pb₀.₅SnO₃(001)", "family": "junctions of perovskite oxides", "design": {"substrate": "Ba0.5Pb0.5SnO3", "face": "001", "first": "PbSn0.75Ti0.25O3", "second": "SrHfO3"}, "junction": "PbSn₀.₇₅Ti₀.₂₅O₃/SrHfO₃ on Ba₀.₅Pb₀.₅SnO₃(001)", "structure": "perovskite", "substrate": "Ba₀.₅Pb₀.₅SnO₃", "face": "(001)", "method": {"program": "dft", "version": "0.2.0 for most permittivities and relaxations of superlattices", "settings": "PAW at 520 eV. Each layer is relaxed in r²SCAN as a strained bulk crystal. Its band edges are those of a dielectric-dependent hybrid, which is PBE0 with its share of exact exchange set once to the inverse of the layer's electronic permittivity in r²SCAN. r²SCAN adds the shifts from a finer k-mesh and from spin–orbit coupling. The potentials at the atoms of an r²SCAN superlattice line up the two layers, whose middles are held while the interfaces relax, and the barriers are the mean of its two interfaces'."}, "check_against_measurements": {"summary": "The barrier for holes was compared with five measured junctions (Schafranek et al., 2011; Treske et al., 2015; Baniecki et al., 2017; Kim et al., 2019; Hoffmann et al., 2026), which are too few for a verdict. Two of the five are photoemission values that their authors think 0.3 and 0.4 eV too small, and two more junctions were left out since laboratories disagree. Its mean error was 0.58 eV in a value, more than the measured values' mean size of 0.34 eV, and 0.43 eV in a change between two junctions, which beats predicting no change (0.73 eV) only through one of the five. Two barriers calculated as 1.1 eV were measured as 0.16 and 0.30 eV, and one calculated as −0.54 eV as 0.15 eV. HSE06, which hadn't been chosen beforehand, did better on the same five, with 0.37 eV in a value and 0.16 eV in a change. The barrier for electrons did worse than predicting no change, with a mean error of 1.2 eV on six junctions, whose values were derived from valence offsets and gaps, or from tunnelling fits that their authors call underestimates (Kim et al., 2017 and 2019; Cho et al., 2021). Alloys and the gaps are unchecked.", "properties": {"barrier for holes": {"bar": "missed, with too few cases, an error in a change of 0.43 eV, against a bar of 0.35 and 0.73 for predicting no change, and an error in a value of 0.58 eV, against a bar of 0.17", "least_change_taken_as_resolved": "0.75 eV"}}, "failed": {"barrier for electrons": "an error in a change of 0.83 eV, against a bar of 0.13 and 0.27 for predicting no change"}}, "warnings": "An alloy is one small ordered cell, the interfaces are undoped, and the atoms don't vibrate. Whether a layer could be grown, or would relax its strain, separate or take another structure, is untested. Each bulk layer keeps a centre of inversion, so a ferroelectric is calculated unpolarised. The superlattice's free planes can polarise. In five junctions with a titanate, barring their moves in the plane changed the r²SCAN line-up by up to 0.05 eV. Relaxed in the DFT code's r²SCAN, eleven alloys' lattice constants lay from 0.1% below to 0.8% above the interpolated ones, so an alloy's strains can be out by that much. Two B cations in equal amounts are in rock-salt order, whose gap may be far from a random alloy's. The layers share an AO plane at one interface and a BO₂ plane at the other, and the barriers are the mean of the two. Those planes leave no charge even where the cations' valences differ, so any electron gas is left out.", "definitions": "The barrier for electrons is the second layer's conduction edge less the first's, and that for holes is the first's valence edge less the second's. Of the four methods, the last is the result, and the only one that the check against measurements speaks of. The substrate only sets the lattice in the plane. Strain is positive under tension, against a lattice that in an alloy is interpolated linearly between calculated ones.", "barriers_from_the_first_layer_into_the_second_eV": {"r²SCAN": {"electrons": 1.376, "holes": 0.527}, "HSE06": {"electrons": 1.556, "holes": 0.749}, "dielectric-dependent hybrid": {"electrons": 1.787, "holes": 1.136}, "that hybrid with spin–orbit coupling": {"electrons": 1.993, "holes": 1.071}}, "calculated_alignment": "straddling (type I)", "layers": [{"material": "PbSn₀.₇₅Ti₀.₂₅O₃", "is_an_ordered_model_of_an_alloy": true, "strains_along_the_cell_vectors_in_the_plane_percent": [1.59, 1.59], "principal_strains_in_the_plane_percent": [1.59, 1.59], "strain_along_the_growth_percent": -1.62, "mean_bonds_A": {"Sn–O": 2.072, "Ti–O": 1.998}, "mean_B_O_B_angles_degrees": {"in the plane": 163.6, "across the plane": 160.4}, "electronic_permittivity_r2scan": 5.93, "share_of_exact_exchange": 0.168, "orbitals_of_the_edges_r2scan": {"valence": {"O 2s": 0.005, "O 2p": 0.739, "Sn 5p": 0.01, "Pb 6s": 0.24}, "conduction": {"O 2s": 0.143, "O 2p": 0.156, "Sn 5s": 0.134, "Ti 3d": 0.149, "Pb 6s": 0.007, "Pb 6p": 0.408}}, "gap_eV": {"r²SCAN": 2.867, "HSE06": 3.538, "dielectric-dependent hybrid": 3.626, "that hybrid with spin–orbit coupling": 3.37}, "structure_before_relaxing_A": {"symbols": ["O", "O", "O", "O", "O", "O", "O", "O", "O", "O", "O", "O", "Sn", "Sn", "Sn", "Ti", "Pb", "Pb", "Pb", "Pb"], "cell": [[5.801, 0.0, 0.0], [0.0, 5.801, 0.0], [0.0, 0.0, 7.998757]], "positions": [[1.305225, 1.595275, -0.199973], [4.205725, 1.305225, 0.199973], [1.595275, 4.495775, -0.199973], [4.495775, 4.205725, 0.199973], [0.290044, 0.0, 1.999689], [2.610456, 2.9005, 1.999689], [1.305225, 1.595275, 4.199351], [4.205725, 1.305225, 3.799405], [1.595275, 4.495775, 4.199351], [4.495775, 4.205725, 3.799405], [-0.290044, 0.0, 5.999067], [3.190544, 2.9005, 5.999067], [0.0, 0.0, 0.0], [2.9005, 2.9005, 0.0], [0.0, 0.0, 3.999378], [2.9005, 2.9005, 3.999378], [2.9005, 0.0, 1.999689], [0.0, 2.9005, 1.999689], [2.9005, 0.0, 5.999067], [0.0, 2.9005, 5.999067]]}, "structure_after_relaxing_A": {"symbols": ["O", "O", "O", "O", "O", "O", "O", "O", "O", "O", "O", "O", "Sn", "Sn", "Sn", "Ti", "Pb", "Pb", "Pb", "Pb"], "cell": [[5.801, 0.0, 0.0], [0.0, 5.801, 0.0], [0.035273, 0.000133, 7.94385]], "positions": [[1.483482, 1.453962, 7.615347], [4.353906, 1.454945, 0.328409], [1.482368, 4.346188, 7.615441], [4.352791, 4.34717, 0.328503], [0.395399, 0.000262, 1.988747], [2.610825, 2.900391, 2.052156], [1.500449, 1.478136, 4.236167], [4.336261, 1.478582, 3.707833], [1.500012, 4.322551, 4.236017], [4.335824, 4.322996, 3.707683], [5.440874, -0.00013, 5.955103], [3.225449, 2.900742, 5.891694], [0.0, 0.0, -0.0], [2.9005, 2.9005, 0.0], [0.017637, 6.6e-05, 3.971925], [2.918137, 2.900566, 3.971925], [2.974788, 0.000269, 2.037099], [-0.122885, 2.900567, 2.028034], [2.861486, -0.000136, 5.906751], [0.158159, 2.900565, 5.915816]]}}, {"material": "SrHfO₃", "is_an_ordered_model_of_an_alloy": false, "strains_along_the_cell_vectors_in_the_plane_percent": [0.36, 0.36], "principal_strains_in_the_plane_percent": [0.36, 0.36], "strain_along_the_growth_percent": -0.31, "mean_bonds_A": {"Hf–O": 2.085}, "mean_B_O_B_angles_degrees": {"in the plane": 158.4, "across the plane": 156.9}, "electronic_permittivity_r2scan": 4.08, "share_of_exact_exchange": 0.245, "orbitals_of_the_edges_r2scan": {"valence": {"O 2p": 0.98, "Hf 5p": 0.008, "Hf 4f": 0.009}, "conduction": {"O 2p": 0.022, "Hf 5d": 0.977}}, "gap_eV": {"r²SCAN": 4.77, "HSE06": 5.843, "dielectric-dependent hybrid": 6.548, "that hybrid with spin–orbit coupling": 6.434}, "structure_before_relaxing_A": {"symbols": ["O", "O", "O", "O", "O", "O", "O", "O", "O", "O", "O", "O", "Hf", "Hf", "Hf", "Hf", "Sr", "Sr", "Sr", "Sr"], "cell": [[5.801, 0.0, 0.0], [0.0, 5.801, 0.0], [0.0, 0.0, 8.156233]], "positions": [[1.305225, 1.595275, -0.20391], [4.205725, 1.305225, 0.20391], [1.595275, 4.495775, -0.20391], [4.495775, 4.205725, 0.20391], [0.290045, 0.0, 2.039058], [2.610455, 2.9005, 2.039058], [1.305225, 1.595275, 4.282026], [4.205725, 1.305225, 3.874207], [1.595275, 4.495775, 4.282026], [4.495775, 4.205725, 3.874207], [-0.290045, 0.0, 6.117175], [3.190545, 2.9005, 6.117175], [0.0, 0.0, 0.0], [2.9005, 2.9005, 0.0], [0.0, 0.0, 4.078116], [2.9005, 2.9005, 4.078116], [2.9005, 0.0, 2.039058], [0.0, 2.9005, 2.039058], [2.9005, 0.0, 6.117175], [0.0, 2.9005, 6.117175]]}, "structure_after_relaxing_A": {"symbols": ["O", "O", "O", "O", "O", "O", "O", "O", "O", "O", "O", "O", "Hf", "Hf", "Hf", "Hf", "Sr", "Sr", "Sr", "Sr"], "cell": [[5.801, 0.0, 0.0], [0.0, 5.801, 0.0], [0.0, 0.0, 8.148919]], "positions": [[1.272678, 1.628771, 7.849143], [4.173178, 1.271729, 0.299776], [1.627822, 4.529271, 7.849143], [4.528322, 4.172229, 0.299776], [0.407424, 0.085832, 2.03723], [2.493076, 2.986332, 2.03723], [1.272678, 1.628771, 4.374236], [4.173178, 1.271729, 3.774683], [1.627822, 4.529271, 4.374236], [4.528322, 4.172229, 3.774683], [5.393576, -0.085832, 6.111689], [3.307924, 2.814668, 6.111689], [0.0, 0.0, 0.0], [2.9005, 2.9005, 0.0], [0.0, 0.0, 4.074459], [2.9005, 2.9005, 4.074459], [2.931967, -0.145799, 2.03723], [-0.031467, 2.754701, 2.03723], [2.869033, 0.145799, 6.111689], [0.031467, 3.046299, 6.111689]]}}], "superlattice": {"thicknesses_A": {"PbSn₀.₇₅Ti₀.₂₅O₃": 21.8, "SrHfO₃": 26.5}, "atoms_held": [1, 3, 6, 8, 11, 14, 17, 20, 23, 26, 29, 31, 34, 36, 39, 42, 45, 48, 51, 53, 56, 59, 63, 66, 70, 73, 76, 79, 82, 85, 89, 92, 95, 98, 102, 105, 108, 111, 115, 118], "structure_before_relaxing_A": {"symbols": ["O", "O", "O", "O", "O", "O", "O", "O", "O", "O", "O", "O", "O", "O", "O", "O", "O", "O", "O", "O", "O", "O", "O", "O", "O", "O", "O", "O", "O", "O", "O", "O", "O", "Sn", "Sn", "Sn", "Sn", "Sn", "Sn", "Sn", "Sn", "Ti", "Ti", "Ti", "Pb", "Pb", "Pb", "Pb", "Pb", "Pb", "Pb", "Pb", "Pb", "Pb", "Pb", "O", "O", "O", "O", "O", "O", "O", "O", "O", "O", "O", "O", "O", "O", "O", "O", "O", "O", "O", "O", "O", "O", "O", "O", "O", "O", "O", "O", "O", "O", "O", "O", "O", "O", "O", "O", "O", "O", "O", "Hf", "Hf", "Hf", "Hf", "Hf", "Hf", "Hf", "Hf", "Hf", "Hf", "Hf", "Hf", "Hf", "Sr", "Sr", "Sr", "Sr", "Sr", "Sr", "Sr", "Sr", "Sr", "Sr", "Sr", "Sr", "Sr"], "cell": [[5.801, 0.0, 0.0], [0.0, 5.801, 0.0], [0.097001, 0.000366, 48.329574]], "positions": [[1.545209, 1.454195, 48.001071], [1.483482, 1.453962, 7.615347], [1.518755, 1.454095, 15.559197], [4.389179, 1.455078, 8.272259], [4.424452, 1.455211, 16.216109], [1.544095, 4.346421, 48.001165], [1.482368, 4.346188, 7.615441], [1.517641, 4.346321, 15.559291], [4.388064, 4.347303, 8.272353], [4.423337, 4.347436, 16.216203], [0.395399, 0.000262, 1.988747], [0.430672, 0.000395, 9.932597], [0.465945, 0.000528, 17.876447], [2.610825, 2.900391, 2.052156], [2.646098, 2.900524, 9.996006], [2.681371, 2.900657, 17.939856], [1.500449, 1.478136, 4.236167], [1.535722, 1.478269, 12.180017], [1.570995, 1.478402, 20.123867], [4.336261, 1.478582, 3.707833], [4.371534, 1.478715, 11.651683], [4.406807, 1.478848, 19.595533], [1.500012, 4.322551, 4.236017], [1.535285, 4.322684, 12.179867], [1.570558, 4.322817, 20.123717], [4.335824, 4.322996, 3.707683], [4.371097, 4.323129, 11.651533], [4.40637, 4.323262, 19.595383], [5.440874, 5.80087, 5.955103], [5.476147, 5.801003, 13.898953], [3.225449, 2.900742, 5.891694], [3.260722, 2.900875, 13.835544], [3.295995, 2.901008, 21.779394], [-0.0, 0.0, -0.0], [0.035273, 0.000133, 7.94385], [0.070546, 0.000266, 15.8877], [2.935773, 2.900633, 7.94385], [2.971046, 2.900766, 15.8877], [0.017637, 6.6e-05, 3.971925], [0.05291, 0.000199, 11.915775], [0.088183, 0.000332, 19.859625], [2.918137, 2.900566, 3.971925], [2.95341, 2.900699, 11.915775], [2.988683, 2.900832, 19.859625], [2.974788, 0.000269, 2.037099], [3.010061, 0.000402, 9.980949], [3.045334, 0.000535, 17.924799], [5.678115, 2.900567, 2.028034], [5.713388, 2.9007, 9.971884], [5.748661, 2.900833, 17.915734], [2.861486, 5.800864, 5.906751], [2.896759, 5.800997, 13.850601], [0.158159, 2.900565, 5.915816], [0.193432, 2.900698, 13.859666], [0.228705, 2.900831, 21.803516], [1.369679, 1.629137, 23.583041], [1.369679, 1.629137, 31.73196], [1.369679, 1.629137, 39.880879], [4.270179, 1.272095, 24.182593], [4.270179, 1.272095, 32.331512], [4.270179, 1.272095, 40.480431], [4.173178, 1.271729, 0.299776], [1.724823, 4.529637, 23.583041], [1.724823, 4.529637, 31.73196], [1.724823, 4.529637, 39.880879], [4.625323, 4.172595, 24.182593], [4.625323, 4.172595, 32.331512], [4.625323, 4.172595, 40.480431], [4.528322, 4.172229, 0.299776], [0.504425, 0.086198, 25.920047], [0.504425, 0.086198, 34.068966], [0.504425, 0.086198, 42.217885], [2.590077, 2.986698, 25.920047], [2.590077, 2.986698, 34.068966], [2.590077, 2.986698, 42.217885], [1.369679, 1.629137, 28.257053], [1.369679, 1.629137, 36.405972], [1.369679, 1.629137, 44.554891], [4.270179, 1.272095, 27.6575], [4.270179, 1.272095, 35.806419], [4.270179, 1.272095, 43.955338], [1.724823, 4.529637, 28.257053], [1.724823, 4.529637, 36.405972], [1.724823, 4.529637, 44.554891], [4.625323, 4.172595, 27.6575], [4.625323, 4.172595, 35.806419], [4.625323, 4.172595, 43.955338], [5.490577, 5.715534, 21.845587], [5.490577, 5.715534, 29.994506], [5.490577, 5.715534, 38.143425], [5.490577, 5.715534, 46.292344], [3.404925, 2.815034, 29.994506], [3.404925, 2.815034, 38.143425], [3.404925, 2.815034, 46.292344], [0.097001, 0.000366, 23.882817], [0.097001, 0.000366, 32.031736], [0.097001, 0.000366, 40.180655], [2.997501, 2.900866, 23.882817], [2.997501, 2.900866, 32.031736], [2.997501, 2.900866, 40.180655], [2.9005, 2.9005, 0.0], [0.097001, 0.000366, 27.957276], [0.097001, 0.000366, 36.106195], [0.097001, 0.000366, 44.255114], [2.997501, 2.900866, 27.957276], [2.997501, 2.900866, 36.106195], [2.997501, 2.900866, 44.255114], [3.028968, 5.655567, 25.920047], [3.028968, 5.655567, 34.068966], [3.028968, 5.655567, 42.217885], [0.065534, 2.755067, 25.920047], [5.866534, 2.755067, 34.068966], [5.866534, 2.755067, 42.217885], [2.966034, 0.146165, 21.845587], [2.966034, 0.146165, 29.994506], [2.966034, 0.146165, 38.143425], [2.966034, 0.146165, 46.292344], [0.128468, 3.046665, 29.994506], [0.128468, 3.046665, 38.143425], [0.128468, 3.046665, 46.292344]]}, "structure_after_relaxing_A": {"symbols": ["O", "O", "O", "O", "O", "O", "O", "O", "O", "O", "O", "O", "O", "O", "O", "O", "O", "O", "O", "O", "O", "O", "O", "O", "O", "O", "O", "O", "O", "O", "O", "O", "O", "Sn", "Sn", "Sn", "Sn", "Sn", "Sn", "Sn", "Sn", "Ti", "Ti", "Ti", "Pb", "Pb", "Pb", "Pb", "Pb", "Pb", "Pb", "Pb", "Pb", "Pb", "Pb", "O", "O", "O", "O", "O", "O", "O", "O", "O", "O", "O", "O", "O", "O", "O", "O", "O", "O", "O", "O", "O", "O", "O", "O", "O", "O", "O", "O", "O", "O", "O", "O", "O", "O", "O", "O", "O", "O", "O", "Hf", "Hf", "Hf", "Hf", "Hf", "Hf", "Hf", "Hf", "Hf", "Hf", "Hf", "Hf", "Hf", "Sr", "Sr", "Sr", "Sr", "Sr", "Sr", "Sr", "Sr", "Sr", "Sr", "Sr", "Sr", "Sr"], "cell": [[5.801, 0.0, 0.0], [0.0, 5.801, 0.0], [0.097001, 0.000366, 48.329574]], "positions": [[1.436201, 1.558361, 48.013879], [1.483482, 1.453962, 7.615347], [1.51862, 1.449539, 15.588425], [4.389179, 1.455078, 8.272259], [4.403977, 1.424154, 16.206807], [1.652484, 4.464591, 47.959304], [1.482368, 4.346188, 7.615441], [1.516258, 4.340599, 15.554181], [4.388064, 4.347303, 8.272353], [4.474259, 4.29216, 16.193457], [0.315587, -0.198794, 1.968466], [0.430672, 0.000395, 9.932597], [0.424563, -0.120658, 17.893025], [2.666346, 2.79674, 2.053149], [2.646098, 2.900524, 9.996006], [2.682561, 2.785785, 17.937265], [1.519689, 1.406345, 4.188329], [1.535722, 1.478269, 12.180017], [1.523877, 1.480756, 20.159658], [4.303601, 1.396743, 3.728636], [4.371534, 1.478715, 11.651683], [4.349415, 1.401026, 19.650182], [1.493119, 4.254719, 4.187232], [1.535285, 4.322684, 12.179867], [1.616613, 4.337971, 20.142273], [4.369516, 4.24562, 3.752312], [4.371097, 4.323129, 11.651533], [4.42758, 4.261704, 19.665897], [5.478667, 5.675054, 5.94703], [5.476147, 5.801003, 13.898953], [3.214073, 2.781952, 5.896312], [3.260722, 2.900875, 13.835544], [3.263647, 2.848236, 21.790994], [0.001849, 0.023595, -0.060111], [0.035273, 0.000133, 7.94385], [0.068476, -0.000476, 15.89126], [2.935773, 2.900633, 7.94385], [2.976643, 2.920938, 15.886906], [0.018103, 0.0336, 3.960246], [0.05291, 0.000199, 11.915775], [0.088155, 0.007906, 19.881445], [2.936929, 3.012103, 3.972328], [2.95341, 2.900699, 11.915775], [2.992778, 2.999083, 19.895454], [2.950245, 0.294389, 2.051631], [3.010061, 0.000402, 9.980949], [3.028779, 0.252572, 17.942923], [5.738754, 3.086748, 1.996577], [5.713388, 2.9007, 9.971884], [5.771177, 3.008888, 17.90212], [2.879295, 6.033063, 5.881128], [2.896759, 5.800997, 13.850601], [0.154613, 3.031011, 5.932127], [0.193432, 2.900698, 13.859666], [0.23111, 2.827758, 21.789323], [1.387399, 1.627275, 23.616433], [1.369679, 1.629137, 31.73196], [1.372337, 1.628482, 39.876678], [4.287721, 1.284644, 24.157879], [4.270179, 1.272095, 32.331512], [4.272568, 1.278398, 40.476171], [4.210474, 1.294306, 0.195512], [1.769497, 4.561803, 23.637071], [1.724823, 4.529637, 31.73196], [1.721001, 4.52954, 39.873255], [4.609782, 4.198751, 24.22224], [4.625323, 4.172595, 32.331512], [4.621922, 4.178703, 40.475698], [4.537173, 4.176474, 0.148175], [0.50417, 0.099648, 25.920527], [0.504425, 0.086198, 34.068966], [0.504468, 0.089481, 42.208642], [2.600921, 2.964395, 25.913261], [2.590077, 2.986698, 34.068966], [2.586989, 2.997647, 42.20596], [1.375528, 1.624577, 28.2577], [1.369679, 1.629137, 36.405972], [1.36355, 1.643504, 44.522596], [4.276033, 1.269596, 27.661906], [4.270179, 1.272095, 35.806419], [4.267739, 1.281104, 43.941021], [1.728583, 4.525681, 28.247817], [1.724823, 4.529637, 36.405972], [1.729982, 4.544527, 44.5307], [4.631394, 4.168596, 27.654043], [4.625323, 4.172595, 35.806419], [4.626247, 4.178508, 43.956663], [5.526965, 5.809335, 21.862793], [5.492954, 5.712124, 29.993829], [5.490577, 5.715534, 38.143425], [5.500918, 5.756774, 46.266295], [3.406107, 2.815641, 29.993053], [3.404925, 2.815034, 38.143425], [3.375226, 2.81383, 46.274582], [0.112332, -0.038627, 23.895779], [0.097001, 0.000366, 32.031736], [0.09601, 0.002932, 40.175199], [3.02173, 2.901389, 23.883436], [2.997501, 2.900866, 32.031736], [2.996954, 2.904306, 40.174893], [2.885988, 2.954497, -0.040803], [0.099395, -0.003463, 27.959522], [0.097001, 0.000366, 36.106195], [0.09969, 0.006371, 44.23793], [3.003404, 2.898217, 27.954025], [2.997501, 2.900866, 36.106195], [2.989459, 2.907696, 44.236093], [3.032755, 5.661408, 25.909907], [3.028968, 5.655567, 34.068966], [3.026437, 5.661642, 42.210772], [0.07751, 2.738595, 25.91484], [5.866534, 2.755067, 34.068966], [5.864986, 2.759585, 42.212321], [2.992733, 0.116656, 21.816971], [2.967235, 0.145018, 29.99203], [2.966034, 0.146165, 38.143425], [2.966884, 0.157195, 46.2812], [0.130316, 3.043604, 29.992076], [0.128468, 3.046665, 38.143425], [0.107123, 3.032799, 46.283988]]}}, "run_times": ["r²SCAN relaxation of a strained layer in the DFT code, 4 runs (20 atoms): 80 to 138 s each on 16 vCPUs (Intel Xeon).", "r²SCAN bands and permittivity of a strained layer in the DFT code, 2 runs (20 atoms): 161 to 251 s each on 16 vCPUs (Intel Xeon).", "r²SCAN, HSE06, dielectric-dependent hybrid and spin–orbit levels of a strained layer in the DFT code, 2 runs (20 atoms): 288 to 303 s each on 16 vCPUs (Intel Xeon).", "r²SCAN relaxation of the superlattice (120 atoms): 623 s on 16 vCPUs (Intel Xeon)."]}